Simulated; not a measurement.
{"formula": "AlCl3", "space_group": "C2/m", "property": "relaxed structure and ground state", "method": {"name": "revPBE", "program": "dft", "in_general": "The crystal is relaxed with density functional theory in a plane-wave PAW code, using revPBE, a GGA functional, with spin. DFT starts from a learned potential's guess (PET-MAD or PET-OMat) where that lies near the starting structure, and from the starting structure too where the guess goes far. A few collinear magnetic orders are tried wherever a moment survives, and the relaxation keeps the starting symmetry unless such an order lowers it. All this is at 0 K, for perfectly ordered crystals, without zero-point energy, spin–orbit coupling, a Hubbard U or long-range dispersion forces."}, "caution": "Some of these results are doubtful; see the notes after them.", "structure": {"cell": {"a": 6.109, "b": 10.581, "c": 8.192, "beta": 103.51}, "sites": [["Al", "4g", 0, 0.1667, 0], ["Cl", "4i", 0.1861, 0, 0.169], ["Cl", "8j", 0.2636, 0.1834, 0.831]], "relaxed_in": "revPBE", "starting_structure": "a measured one from the Crystallography Open Database", "before_relaxation": {"space_group": "C2/m", "cell": {"a": 5.914, "b": 10.234, "c": 6.148, "beta": 108.25}, "sites": [["Al", "4g", 0, 0.1662, 0], ["Cl", "4i", 0.2147, 0, 0.2263], ["Cl", "8j", 0.2482, 0.1787, 0.7752]]}}, "values": {"volume_Å3_per_atom": 32.18, "density_g_per_cm3": 1.72, "formation_energy_eV_per_atom": -1.463, "band_gap_eV": 5.34, "least_direct_gap_eV": 5.46, "magnetic_order": "none"}, "measured": ["Measured at an unlisted temperature: a = 5.914 Å, b = 10.234 Å, c = 6.148 Å and β = 108.25° (Zhurnal Neorganicheskoi Khimii 37, 266, 1992; COD 1535669). The relaxed volume is 45.7% larger. In the measured cell, the relaxed fractional coordinates put every atom within 0.34 Å of its measured place."], "notes_on_the_results": {"notes": ["Relaxed AlCl₃: space group C2/m, 8 atoms in the primitive cell, 32.18 Å³ per atom, 1.72 g/cm³", "Neighbours: Al has 6 Cl at 2.36 Å [AlCl₆ octahedron, angles 83 to 96°]. Cl1 has 2 Al at 2.36 Å (97° apart). Cl2 has 2 Al at 2.36 Å (97° apart). The shortest Al–Al distance is 3.53 Å.", "The strongest bonds, judged by their lengths, form layers, and the shortest contact between those is Cl–Cl at 5.57 Å.", "DFT ends in this structure from a learned potential's guess, which lay near the starting structure.", "Formation energy: −1.463 eV per atom, from fcc Al (space group Fm-3m) and Cl₂ molecules.", "Magnetism: no moments survive from a start with parallel spins.", "Band gap (revPBE): 5.34 eV, indirect, from the zone-boundary point k = (0, 1, 0) to Γ. The least direct gap is 5.46 eV, at Γ. Here k is in the reciprocal axes of the conventional cell."], "on_the_method": {"caveats": ["Its layers, chains or molecules are all but unbound in this functional, so its volume probably depends on where the relaxation stopped."]}}, "run_times": {"this_calculation": ["revPBE single point (8 atoms, 60 k-points, spin-polarised): 4 s on 4 vCPUs (AMD EPYC).", "revPBE relaxation, 2 runs (8 atoms): 3 s (45 k-points, 2 steps) and 12 s (60 k-points, 14 steps) on 4 vCPUs (AMD EPYC).", "revPBE relaxation (8 atoms, 144 k-points, 2 steps): 4 s on 16 vCPUs (Intel Xeon).", "revPBE single point with band energies, 2 runs (8 atoms, 45 k-points): 4 s (bands at 45 k-points) and 6 s (bands at 108 k-points) on 4 vCPUs (AMD EPYC).", "Together these used 3.0 vCPU-minutes."]}}